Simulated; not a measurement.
{"formula": "MgPt", "space_group": "Pm-3m", "property": "optical response and colour of a metal", "method": {"name": "r²SCAN", "program": "dft", "known_error": "In our tests on 21 metals, its reflectance near 633 nm missed the measured one by 4 percentage points in the median, but by 19 to 28 in copper, TiN and AuAl₂, and in an earlier test by 38 in VN."}, "notes": ["The spectrum is that of independent particles, without local fields or spin–orbit coupling. The free electrons' damping isn't calculated, but taken as 0.1 eV. The transitions between bands are smeared by 0.1 eV, and their lifetimes, which would smooth peaks and dips, are left out.", "A reflectance is a flat surface's at normal incidence, and the colour is that of its mirror reflection in daylight. They and ε are means over polarisations. The film is free-standing and has that mean ε, and the sunlight is AM1.5G. The sphere is far smaller than the wavelength, and a value for a range is a mean over photon energy. The dip is the lowest clear local minimum from 390 to 750 nm, and its place is only rough.", "The lowest plasmon is taken as the first energy at which ε₁ rises through zero with an ε₂ under 2, or under 5 if that zero is sharp. The strongest peak of energy loss can lie far higher. Over 8 eV ε₁ often grazes zero, so the plasmon can be many eV wide, and another zero could have counted. Its energy hasn't been tested against measurement."], "values": {"unscreened_plasma_energy_of_free_electrons_eV": 7.57, "lowest_plasmon_eV": 15.59, "interband_onset_eV": null, "reflectance_percent": {"450 nm": 66, "550 nm": 66, "633 nm": 68, "650 nm": 69}, "permittivity_at_633_nm": {"ε1": -12, "ε2": 15}, "dip_in_reflectance": {"wavelength_nm": 570, "reflectance_percent": 65}, "interband_ε2": {"0.5 eV": 32, "0.75 eV": 19, "1 eV": 16, "1.25 eV": 17, "1.5 eV": 17, "2 eV": 14, "3 eV": 6.7, "5 eV": 4.9}, "plasmonic_quality_−ε1/ε2_at_633_nm": 0.77, "colour_CIELAB": {"L*": 85, "a*": -1, "b*": 1, "C*": 1}, "sunlight_absorbed_by_an_opaque_piece_percent": 26, "daylight_through_a_10_nm_film_percent": 26, "absorption_of_a_small_sphere_in_water_um2_per_um3": {"400 to 700 nm": 20, "700 to 1350 nm": 3.9}, "mean_interband_ε2_from_800_to_2500_nm": 19}, "structure": {"cell": {"a": 3.137}, "sites": [["Mg", "1a", 0, 0, 0], ["Pt", "1b", 0.5, 0.5, 0.5]], "relaxed_in": "r²SCAN", "starting_structure": "a calculated one from the Open Quantum Materials Database"}, "ground_state": {"method": "r²SCAN", "program": "dft", "energy_above_hull_meV_per_atom": 31, "magnetic_order": "none"}, "notes_on_the_results": {"notes": ["The mean ε₁ first rises through zero at 6.76 eV, but with an ε₂ of 2.6 that is too damped to count as a plasmon. With such a loss a zero counts only if its width is under a fifth of its energy, and this one's width is 3.79 eV. The lowest zero that is sharp, or has little loss, is the plasmon at 15.59 eV.", "The mean ε₂ of the transitions between bands is already over 1 at 0.3 eV, the lowest energy that is looked at, so no onset is given. A clear window, in which it stays under 1 just above the plasmon, is looked for only where the plasmon lies under 5 eV.", "The absorption of a small sphere of it in water has no strong, clear peak between 0.5 and 5 eV, but rises to 88 μm² per μm³ by 5 eV. The sphere's plasmon needs ε₁ near −3.5 and a small ε₂.", "The remaining notes are on the crystal's structure and ground state.", "The crystal lies 31 meV per atom above another structure of this formula, one built by analogy with a form of PtZn, in space group P4/mmm."]}, "run_times": {"this_property": ["r²SCAN single point with independent-particle optics (2 atoms, 2,048 k-points, 31 bands, k·p interpolation between the k-points): 21 s on 4 vCPUs (Intel Xeon)."]}}